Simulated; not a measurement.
{"formula": "Sr2ThHfP4", "space_group": "P2/m", "property": "plasma frequency and Fermi velocity", "method": {"name": "r²SCAN+rVV10", "program": "The DFT code and BoltzTraP2 26.3.1", "known_error": "In our tests on 28 metals, its plasma frequencies missed the measured ones by 13% in the median and were mostly too high, most of all in the magnets Fe and FeSn, at 1.7 and 2.6 times the measured."}, "caution": "Some of these results are doubtful; see the notes after them.", "values": {"plasma_frequency_eV": null, "rms_fermi_velocity_1e5_m_per_s": null, "resistivity_times_mean_free_path_1e-16_ohm_m2": null}, "structure": {"cell": {"a": 7.063, "b": 4.088, "c": 7.32, "beta": 108.67}, "sites": [["Sr", "1a", 0, 0, 0], ["Sr", "1e", 0.5, 0.5, 0], ["Th", "1f", 0, 0.5, 0.5], ["Hf", "1g", 0.5, 0, 0.5], ["P", "2m", 0.2579, 0, 0.72], ["P", "2n", 0.278, 0.5, 0.2875]], "relaxed_in": "r²SCAN+rVV10", "starting_structure": "a calculated one from the Alexandria database"}, "ground_state": {"method": "r²SCAN+rVV10", "program": "dft", "energy_above_hull_meV_per_atom": 43, "magnetic_order": "none"}, "notes_on_the_results": {"notes": ["BoltzTraP2 interpolated the bands from 2124 irreducible k-points. The sums over the Fermi surface are at 300 K, without spin–orbit coupling. The plasma frequency is Drude's, unscreened. All electrons are taken to have one mean free path λ, which isn't calculated. Correlations that make electrons heavier are left out. The figures below failed a check, so they are only a guide, and aren't given as values.", "The plasma frequency is 0.13 eV at 6° from the normal to the ab plane and 0.16 across that direction, with a root mean square of 0.15. The root-mean-square velocity is 2.27 × 10⁵ m/s. On their own k-mesh, these sums have 0.004 states per eV and atom at the Fermi level.", "The resistivity times λ is 4600 × 10⁻¹⁶ Ω m² at 4° from a, 5100 along b and 6500 at 4° from the normal to the ab plane, with a harmonic mean of 5300. A product of over 999 isn't given as a value, since it is only rough, and the k-mesh's noise can make it far too low.", "With under 0.02 states per eV and atom at the Fermi level the sums are unsure, since the k-meshes may miss or misjudge such small pockets of carriers. The valence and conduction bands overlap by next to nothing, if at all, so the number of carriers depends strongly on the temperature.", "A plasma frequency under 0.2 eV may be mostly the k-mesh's noise.", "The remaining notes are on the crystal's structure and ground state.", "The ground state's bands, in r²SCAN+rVV10, touch or overlap only slightly, and that functional can close a real gap."]}, "run_times": {"this_property": ["r²SCAN+rVV10 single point with band energies, 7 runs (8 atoms, 240 k-points): from 17 s (bands at 320 k-points) to 69 s (bands at 2,124 k-points) on 16 vCPUs (Intel Xeon), summing to 3.3 min.", "BoltzTraP2, band interpolation and Boltzmann transport, 4 runs (8 atoms, 5 bands): from 2 s (113 irreducible k-points) to 21 s (2,124 irreducible k-points) on 4 vCPUs (Intel Xeon), summing to 29 s.", "Together these used 55 vCPU-minutes."]}}